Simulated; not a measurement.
{"formula": "HfSnO4", "space_group": "Cmmm", "property": "point defect", "of": {"defect": "interstitial Sn"}, "method": {"name": "r²SCAN supercell at one k-point, searched from several starting structures in PBEsol, relaxed in VASP, given its energies by single points in our DFT code, corrected for its size, and set against HSE06's band edges", "program": "VASP 6.6.1 for the supercells' structures, with our DFT code for their energies, our DFT code for the band edges and the permittivity, and pydefect 0.10.1 for the correction", "known_error": "This sort of defect wasn't checked systematically, but donors' levels deeper than 0.1 eV were 0.4 eV from measured ones on average, and anion vacancies' 0.6 eV; formation energies were 0.5 eV off for Schottky and Frenkel pairs, nearly all in halides, and a like calculation of neutral oxygen vacancies was 0.8 eV off. All those tests but the oxygen vacancies' had VASP's energies for the supercells, and not our DFT code's. The cells weren't relaxed again in our DFT code, which would usually change the energies only slightly. A capture's relaxation and emission peak are more sensitive to that."}, "notes": ["Charges from +4 to 0 were calculated, in a supercell of 72 atoms whose images lie 9.6 Å apart. There, at one mean-value k-point, away from Γ, VASP relaxed 19 defect structures with PBEsol, and then, with r²SCAN, the best at each charge that the defect held. A relaxation stops, often at its first step in the second functional, once it is predicted to gain under 4 meV more in the first or 8 meV in the second, and that gain is counted. One that runs out of steps may have up to 50 meV left. The size correction (after Kumagai and Oba) uses a static permittivity of 14.2 to 17.7 by axis.", "The remaining notes are on the crystal's structure and ground state.", "The gap in r²SCAN is typically 20 to 30% too narrow, by our tests."], "caution": "Some of these results are doubtful; see the notes after them.", "structure": {"cell": {"a": 6.779, "b": 6.831, "c": 3.201}, "sites": [["Hf", "2a", 0, 0, 0], ["Sn", "2c", 0.5, 0, 0.5], ["O", "4h", 0.1957, 0, 0.5], ["O", "4i", 0, 0.3062, 0]], "relaxed_in": "r²SCAN", "starting_structure": "a calculated one, made by putting other elements into a structure from the Materials Project or the Crystallography Open Database and relaxing it with the learned potential PET-OMat"}, "values": {"host_band_gap_eV": 4.12, "stable_charges": [4, 2, 0], "further_charges_may_be_stable": true, "transition_levels": [{"charges": "+4/+2", "above_valence_band_eV": 2.95, "below_conduction_band_eV": 1.16}, {"charges": "+2/0", "above_valence_band_eV": 3.73, "below_conduction_band_eV": 0.39}], "formation_energy_with_fermi_level_at_valence_band_top_eV": {"+4": -6.3, "+3": -2.9, "+2": -0.4, "0": 7.06}, "formation_energy_with_fermi_level_in_mid_gap_eV": 1.93, "growth_for_these_energies": {"favours_the_defect": "most", "chemical_potentials_from_elements_at_0_K_eV": {"Sn": 0.0}, "in_equilibrium_with": ["the phases into which the crystal would decompose, in its place", "elemental Sn"]}, "opposite_growth": {"chemical_potentials_from_elements_at_0_K_eV": {"Sn": -3.41}, "in_equilibrium_with": ["the phases into which the crystal would decompose, in its place", "O₂ gas at 1000 K and 1 bar", "solid SnO₂ from the Materials Project"], "adds_to_formation_energy_eV": 3.41}, "capture_of_a_carrier": {"charge_before": 2, "captures": "hole", "zero_phonon_line_eV": 2.51, "relaxation_energy_eV": 0.96, "mean_phonon_energy_meV": 62, "huang_rhys_factor": 15.3, "classical_barrier_to_nonradiative_capture_eV": 0.62, "emission_peak_if_radiative_eV": 1.55, "emission_width_at_300_K_eV": 0.63}}, "ground_state": {"method": "r²SCAN", "program": "our DFT code", "energy_above_hull_meV_per_atom": 26, "magnetic_order": "none"}, "notes_on_the_results": {"notes": ["Aligned by the mean electrostatic potential, HSE06's valence-band top lies 0.79 eV below r²SCAN's, and its conduction-band bottom 0.29 eV above r²SCAN's, whose gap is 3.04 eV with the supercell's settings. These values leave out spin–orbit coupling, which hardly changes the ground state's gap. Unless it is said below, a deep level stays put while those edges move, so its depth changes by that edge's shift.", "The formation energies and levels are from single points in our DFT code with r²SCAN, at the same k-point, on the structures that VASP relaxed: the perfect cell's and the defect's at charges of +4, +3, +2, +1 and 0. The elements' energies are our DFT code's too, as the chemical potentials are. The structures, the spins, the orbitals that decide which states count and the relaxation that follows a capture are VASP's. So are r²SCAN's own gap and band edges above, and the energy by which the perfect crystal traps a carrier, which therefore compares only roughly with the energies here.", "The level (+4/+2) takes more than one electron at once (negative U), and there the charge +3 lies 0.45 eV higher. The level (+2/0) takes more than one electron at once (negative U), and there the charge +1 lies 0.31 eV higher by a hydrogen-like estimate.", "At a charge of +2, it has 3 O at 1.99 to 2.04 Å, and one Hf atom has moved 2.0 Å away from it. At a charge of +4, it has 6 O at 1.97 to 2.10 Å. At a charge of 0, it has 3 O at 2.14 to 2.21 Å, and one O atom has moved 1.2 Å away from it.", "These energies put the crystal 26 meV per atom above its competing phases of other formulas, which is within the functional's error, so it is taken as level with them, which narrows the chemical potentials' range or fixes them.", "At a charge of +2 the defect can capture a hole from the valence-band top, which frees 2.51 eV. The atoms then move, by 2.2 amu^½ Å in mass-weighted distance, and give 0.96 eV to phonons, so the emission peaks at 1.55 eV. Of that relaxation, 0.35 eV is the correction for the cell's size, mostly for the ions' polarisation beyond it. The motion and its forces are only those within the cell. By the forces that set off that motion, the phonons' mean energy is 62 meV, and so the Huang–Rhys factor is 15. That makes the band 0.58 eV wide at half its height in the cold, and 0.63 eV at 300 K. The two states' parabolas cross 0.62 eV up, which is the classical barrier to capture without light. Any error in HSE06's gap passes into these energies. This capture is at the level (+3/+2), 2.51 eV above the valence-band top and 1.61 eV below the conduction-band bottom. That isn't among the levels above, since the state at a charge of +3 misses being stable by 0.45 eV where it comes nearest. In that state, with one unpaired electron and 36% of the atoms' spin on one Sn, it has 3 O at 1.98 Å, and one Hf atom has moved 2.0 Å away from it. Stiff modes rule the phonons' mean energy, so the Huang–Rhys factor is a lower bound. The hole is taken from its band's edge, though by this method it first traps itself in this crystal, by 0.29 eV, which would lower the zero-phonon line by as much. In our tests in GaN, this method's emission peaks were 0.15 to 0.9 eV too low.", "No run was made at a negative charge, since the search stops where PBEsol shows no level of the defect's own for more electrons, so such a state isn't ruled out.", "O₂ is taken as no richer than at 1000 K and 1 bar, and all else is at 0 K. With the Fermi level less than 1.57 eV above the valence-band top its energy is below zero, so it would form until it had pushed the Fermi level back.", "The size correction reaches 3.4 eV, so the energy at a charge of +4 and +3 is less sure. Each charge's spin was chosen at a k-point that splits degenerate levels, and in PBEsol unless another came close there, so a higher one may be the true one. Only its likeliest places were calculated, so a lower one may have been missed. At a charge of +2 it has pushed one Hf so far that it may have taken that atom's site, and left that atom as the interstitial. The two may then cost less apart. Only the nearest neighbours are listed, so longer bonds may be left out. HSE06 often makes so wide a gap too narrow, by a few tenths of an eV or, in the widest, by over 2 eV, so levels may lie further from one edge or both than is given, and one just inside the true gap may be missed. The edges' error also passes into the formation energies of charged states, and of those with a shallow or localised carrier."]}, "run_times": {"this_property": ["Our DFT code, r²SCAN single point, 7 runs: from 15 s (6 atoms, 128 k-points) to 54 s (73 atoms, 1 k-point, spin-polarised, charged cell) on 4 vCPUs, summing to 3.9 min.", "Our DFT code, HSE06 single point (6 atoms, 64 k-points): 5 s on 16 vCPUs (AMD EPYC).", "Our DFT code, r²SCAN single point with band energies (6 atoms, 250 k-points, bands at 4 k-points): 7 s on 4 vCPUs (Intel Xeon Platinum 8488C).", "Our DFT code, r²SCAN DFPT Γ-point phonons, permittivity and Born charges with their ground state (6 atoms, 128 k-points, further k-points of its own for the field's response): 26 s on 4 vCPUs (Intel Xeon 6975P-C).", "pydefect, finite-size charge corrections, 20 runs: 2 to 4 s each on 4 vCPUs, summing to 55 s.", "Its runs, timed or not, include those on the perfect crystal, and any on an element, but not those behind its hull of competing phases."]}}